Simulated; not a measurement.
{"material": "amorphous SiO₂/largely crystalline HfO₂ with an oxide layer of 75% W and 25% Na", "family": "dipole layers between amorphous silica and largely crystalline hafnia", "design": {"dopant": "W", "codopant": "Na", "share": 25}, "added_cations_1e14_per_cm2": {"Na": 1.81, "W": 5.44}, "method": "Learned potentials made this structure. NEP89 quenched the two films, and PET-MAD relaxed them, and then, with every mass set to 25 u, melted the middle of the stack at 5000 K, held it at 3200 K for 4.5 ps, cooled it to 1400 K in 9 ps and then to 100 K, and relaxed it. r²SCAN at 500 eV (PAW, Γ point, dipole correction) then relaxed it for up to 12 steps, towards 0.12 eV/Å. Atoms tagged 0 stayed where the potentials put them, and those tagged 2 moved as one body. The undoped stacks' and crystalline oxides' values were calculated beforehand in the DFT code, with the same PAW files. A threshold shift is the vacuum step of a blank, which is the same stack with a layer of HfO₂, less this stack's.", "check_against_measurements": "This method missed its check: for six elements, differences between mean shifts were 0.32 V off, where 0.25 was allowed and predicting no change gives 0.44. That supports a large change's direction, and not its size. The other quantities are unchecked. No measured shift was compared for Na. No measured shift was compared for W.", "limits": "There is no silicon channel, gate metal or fixed charge, and the layer was put at the interface by hand. The potentials have no explicit long-range electrostatics. PET-MAD's energies favour large dipoles more than r²SCAN's do, so it probably exaggerates differences between layers. The slab's free faces can set its gap. The melt's height is fixed by an assumed volume for each oxide, which the added thickness mostly repeats.", "note": "This is one small glass. Its step scatters from glass to glass by 0.6 to 1.2 V, depending on the layer, so only the mean of many is a prediction. A state's shares are as the DFT code divides it among the atoms, and another division would give other shares.", "zero_of_the_shifts": "The blank only adds HfO₂ to HfO₂, which should shift nothing, yet its vacuum step lies 0.26 ± 0.05 V from that of the stack with no layer, for an unknown cause. So the zero of these shifts is unsure by about that much, and those from the blank were mostly more negative than the measured ones.", "threshold_shift_of_all_cells_V": {"mean": -0.614, "standard_error": 0.08, "cells": 126, "mean_from_the_stack_with_no_layer": -0.355}, "r2SCAN": {"vacuum_step_hafnia_less_silica_eV": -1.247, "slab_gap_eV": 2.675, "highest_filled_state_shares": {"O": 0.94, "Si": 0.0, "Hf": 0.06, "W": 0.0, "Na": 0.0}, "lowest_empty_state_shares": {"O": 0.4, "Si": 0.0, "Hf": 0.03, "W": 0.57, "Na": 0.0}, "threshold_shift_V": 0.22, "largest_force_left_eV_per_angstrom": 0.735, "dopants": {"Na": {"effective_coordination_number": 4.61, "oxygen_bond_angstrom": 2.381, "share_of_its_oxygens_on_Si": 0.0, "share_of_its_oxygens_on_Hf": 0.89}, "W": {"effective_coordination_number": 4.29, "oxygen_bond_angstrom": 1.815, "share_of_its_oxygens_on_Si": 0.17, "share_of_its_oxygens_on_Hf": 0.39}}, "Si_O_Si_bridges": 46, "oxygens_on_one_Si": 4, "O_O_bonds": 0}, "structure_from_the_learned_potentials": {"cell_angstrom": [10.5, 10.5, 30.0], "elements": "O Si O Si O O O O O O Si O Si O O O O Si O Si O O O Si O O Si O O O O Si Si Si O O Si O Si O O O O O O O Si Si Si O Si O Si Si O Si O O O O Si O Si Si O O O O O O Si O O Hf O O O O O O O Hf O O Hf O O Hf Hf Hf Hf O O O O O Hf O O O O O Hf O Hf Hf Hf O Hf O Hf Hf O O O Hf O Hf Hf O O O O Hf O O O O O O Hf O O Hf O O Hf O O Hf Hf O O O O O O O O O W O O W Na O O O O O O W O W W O Na O W O O", "tags": "100011000101101101011011100110011111000111001110001001111000010000000100112112122211122211122211212112212121122112112112212212222112221121122211111111111111111111111111111", "positions_angstrom": [[1.342, 2.564, 10.303], [8.499, 0.38, 6.402], [6.005, 5.307, 7.994], [9.253, 5.872, 6.936], [6.452, 1.906, 12.101], [6.881, 3.55, 9.905], [2.183, 1.842, 8.182], [8.112, 10.235, 7.845], [0.698, 2.908, 6.262], [6.387, 8.957, 9.231], [9.8, 2.844, 7.109], [9.608, 5.244, 10.387], [0.899, 1.484, 9.224], [5.594, 0.103, 7.375], [2.946, 3.896, 11.936], [8.828, 2.569, 11.04], [1.512, 9.627, 7.851], [6.942, 8.493, 10.672], [10.091, 1.973, 8.446], [9.15, 6.726, 9.848], [4.453, 4.369, 9.825], [7.318, 10.379, 5.39], [6.815, 1.015, 9.696], [4.125, 4.889, 11.354], [0.259, 0.112, 9.935], [7.854, 5.862, 6.104], [1.434, 7.113, 6.087], [0.283, 9.658, 12.236], [3.06, 8.394, 9.764], [1.994, 0.681, 5.822], [9.397, 4.352, 7.475], [9.949, 9.472, 10.835], [1.768, 10.226, 12.661], [1.669, 2.883, 11.831], [1.54, 7.712, 17.966], [5.457, 8.395, 11.428], [5.011, 2.874, 6.187], [5.503, 6.865, 5.886], [4.252, 7.87, 5.894], [7.678, 7.045, 10.522], [2.964, 9.204, 12.159], [1.912, 1.344, 12.422], [9.069, 6.907, 8.2], [4.816, 9.271, 5.178], [10.171, 7.943, 10.284], [3.655, 6.484, 11.437], [6.794, 4.702, 13.195], [2.5, 8.381, 8.243], [2.096, 2.129, 6.578], [8.59, 2.023, 6.379], [3.814, 8.114, 11.21], [5.71, 4.23, 5.606], [5.738, 3.947, 8.87], [9.399, 4.05, 11.529], [8.252, 4.668, 12.5], [7.261, 2.192, 10.719], [0.316, 3.709, 12.284], [1.685, 7.072, 7.707], [0.053, 6.23, 5.969], [9.991, 10.393, 6.096], [1.025, 9.971, 6.321], [5.52, 4.751, 12.186], [6.66, 10.376, 8.557], [6.28, 5.552, 6.393], [3.852, 8.416, 7.361], [5.303, 1.534, 5.305], [3.381, 3.003, 6.152], [5.571, 2.79, 7.731], [1.128, 8.597, 5.492], [1.673, 10.124, 14.312], [5.718, 0.02, 5.752], [2.946, 6.941, 5.402], [9.965, 10.164, 19.215], [7.921, 4.055, 19.207], [6.412, 9.175, 23.002], [8.818, 7.848, 18.12], [10.084, 8.31, 15.65], [6.409, 3.928, 23.003], [2.884, 0.32, 19.096], [8.162, 3.602, 24.814], [8.162, 8.853, 24.815], [4.66, 5.042, 23.297], [1.232, 10.176, 17.175], [4.565, 0.141, 21.01], [1.35, 3.982, 19.251], [9.91, 9.176, 22.998], [1.168, 1.16, 24.762], [8.16, 10.291, 23.288], [5.928, 9.928, 15.988], [3.08, 1.574, 20.723], [9.979, 1.139, 20.711], [9.914, 1.202, 22.807], [4.662, 1.16, 24.761], [2.908, 3.929, 23.004], [8.446, 3.782, 17.223], [4.375, 9.845, 17.161], [4.662, 10.29, 23.289], [2.863, 5.469, 19.137], [1.159, 3.6, 24.822], [1.259, 10.471, 21.121], [4.197, 5.41, 14.708], [6.411, 6.452, 22.812], [2.91, 7.706, 24.393], [8.152, 5.169, 21.105], [2.91, 2.453, 24.389], [4.7, 4.117, 19.532], [9.911, 2.456, 24.39], [9.532, 5.89, 16.026], [1.433, 9.412, 19.282], [1.156, 8.853, 24.816], [1.161, 5.04, 23.296], [9.947, 6.375, 20.688], [6.12, 8.423, 19.938], [2.913, 1.206, 22.801], [8.264, 10.499, 21.138], [2.763, 6.705, 20.718], [4.656, 3.6, 24.817], [6.564, 6.666, 20.753], [4.742, 9.738, 19.183], [9.914, 3.925, 23.003], [8.154, 1.163, 24.759], [1.204, 5.236, 21.135], [1.167, 6.412, 24.765], [1.159, 10.292, 23.288], [8.416, 7.692, 20.673], [2.915, 6.456, 22.809], [2.909, 9.18, 23.007], [9.91, 6.452, 22.812], [8.162, 6.412, 24.767], [9.986, 5.125, 19.083], [8.035, 9.361, 19.536], [6.409, 1.202, 22.803], [4.662, 8.85, 24.815], [6.412, 7.704, 24.394], [1.134, 2.502, 20.575], [9.637, 0.554, 15.577], [9.911, 7.708, 24.391], [4.391, 3.04, 21.093], [3.356, 8.35, 19.758], [6.409, 2.455, 24.387], [8.163, 5.042, 23.294], [4.661, 6.409, 24.771], [3.125, 2.961, 18.86], [4.168, 2.077, 13.97], [4.644, 5.758, 21.08], [10.226, 3.301, 15.081], [6.247, 3.021, 18.906], [6.681, 3.449, 14.212], [1.433, 5.032, 16.891], [7.601, 8.732, 15.721], [2.428, 6.578, 16.932], [6.929, 6.38, 16.644], [6.386, 5.506, 19.194], [0.406, 9.899, 15.637], [7.702, 1.653, 17.414], [6.727, 6.069, 14.11], [5.007, 8.14, 15.024], [8.891, 2.464, 19.8], [0.471, 2.918, 17.717], [2.192, 7.3, 15.408], [0.92, 7.754, 20.499], [5.371, 6.466, 15.379], [5.871, 10.39, 13.94], [8.484, 7.344, 16.476], [5.832, 1.722, 13.94], [6.184, 1.429, 15.811], [2.953, 1.392, 17.108], [6.768, 10.161, 18.151], [10.125, 4.095, 16.566], [4.285, 6.478, 17.089], [8.273, 9.498, 11.072]]}, "structure_after_r2SCAN": {"cell_angstrom": [10.5, 10.5, 30.0], "elements": "O Si O Si O O O O O O Si O Si O O O O Si O Si O O O Si O O Si O O O O Si Si Si O O Si O Si O O O O O O O Si Si Si O Si O Si Si O Si O O O O Si O Si Si O O O O O O Si O O Hf O O O O O O O Hf O O Hf O O Hf Hf Hf Hf O O O O O Hf O O O O O Hf O Hf Hf Hf O Hf O Hf Hf O O O Hf O Hf Hf O O O O Hf O O O O O O Hf O O Hf O O Hf O O Hf Hf O O O O O O O O O W O O W Na O O O O O O W O W W O Na O W O O", "tags": "100011000101101101011011100110011111000111001110001001111000010000000100112112122211122211122211212112212121122112112112212212222112221121122211111111111111111111111111111", "positions_angstrom": [[1.342, 2.64, 10.274], [8.499, 0.38, 6.402], [6.005, 5.307, 7.994], [9.253, 5.872, 6.936], [6.628, 1.98, 12.114], [6.904, 3.559, 9.881], [2.183, 1.842, 8.182], [8.112, 10.235, 7.845], [0.698, 2.908, 6.262], [6.414, 8.958, 9.24], [9.8, 2.844, 7.109], [9.679, 5.275, 10.357], [0.907, 1.518, 9.229], [5.594, 0.103, 7.375], [2.975, 3.922, 11.948], [8.92, 2.574, 10.915], [1.512, 9.627, 7.851], [6.989, 8.508, 10.68], [10.091, 1.973, 8.446], [9.192, 6.754, 9.841], [4.462, 4.364, 9.828], [7.318, 10.379, 5.39], [6.82, 1.016, 9.702], [4.144, 4.911, 11.346], [0.306, 0.141, 9.946], [7.854, 5.862, 6.104], [1.434, 7.113, 6.087], [0.356, 9.668, 12.227], [3.076, 8.398, 9.758], [1.994, 0.681, 5.822], [9.397, 4.352, 7.475], [9.999, 9.494, 10.84], [1.831, 10.268, 12.631], [1.698, 2.915, 11.805], [2.28, 7.679, 18.007], [5.497, 8.411, 11.431], [5.011, 2.874, 6.187], [5.503, 6.865, 5.886], [4.252, 7.87, 5.894], [7.728, 7.061, 10.533], [3.024, 9.239, 12.134], [1.986, 1.378, 12.347], [9.069, 6.907, 8.2], [4.816, 9.271, 5.178], [10.215, 7.972, 10.264], [3.692, 6.504, 11.425], [6.841, 4.707, 13.123], [2.5, 8.381, 8.243], [2.096, 2.129, 6.578], [8.59, 2.023, 6.379], [3.854, 8.134, 11.193], [5.71, 4.23, 5.606], [5.738, 3.947, 8.87], [9.459, 4.047, 11.451], [8.27, 4.595, 12.399], [7.34, 2.207, 10.672], [0.339, 3.723, 12.272], [1.685, 7.072, 7.707], [0.053, 6.23, 5.969], [9.991, 10.393, 6.096], [1.025, 9.971, 6.321], [5.526, 4.761, 12.187], [6.66, 10.376, 8.557], [6.28, 5.552, 6.393], [3.852, 8.416, 7.361], [5.303, 1.534, 5.305], [3.381, 3.003, 6.152], [5.571, 2.79, 7.731], [1.128, 8.597, 5.492], [1.794, 10.259, 14.271], [5.718, 0.02, 5.752], [2.946, 6.941, 5.402], [10.795, 10.039, 19.269], [8.825, 4.004, 19.281], [7.273, 9.121, 23.053], [9.306, 7.646, 18.152], [10.739, 8.268, 15.983], [7.27, 3.874, 23.054], [3.726, 0.25, 19.153], [9.023, 3.548, 24.865], [9.023, 8.799, 24.866], [5.521, 4.988, 23.348], [2.055, 10.208, 17.227], [5.415, 0.055, 21.057], [2.181, 3.902, 19.391], [10.772, 9.122, 23.05], [2.029, 1.106, 24.813], [9.021, 10.237, 23.34], [6.718, 9.987, 16.092], [3.956, 1.512, 20.777], [10.828, 1.036, 20.768], [10.775, 1.147, 22.858], [5.523, 1.106, 24.812], [3.769, 3.875, 23.055], [9.368, 3.772, 17.307], [5.17, 9.818, 17.224], [5.523, 10.236, 23.34], [3.686, 5.329, 19.204], [2.02, 3.546, 24.873], [2.098, 10.39, 21.17], [4.42, 5.775, 14.976], [7.272, 6.398, 22.863], [3.771, 7.652, 24.444], [9.021, 5.122, 21.152], [3.771, 2.399, 24.44], [5.569, 4.021, 19.607], [10.772, 2.401, 24.441], [10.033, 5.83, 15.863], [2.283, 9.348, 19.346], [2.017, 8.799, 24.867], [2.022, 4.986, 23.347], [10.807, 6.352, 20.75], [6.97, 8.373, 19.997], [3.774, 1.152, 22.852], [9.092, 10.463, 21.166], [3.626, 6.6, 20.739], [5.518, 3.546, 24.868], [7.433, 6.61, 20.79], [5.553, 9.647, 19.24], [10.775, 3.871, 23.054], [9.015, 1.109, 24.81], [2.046, 5.173, 21.207], [2.028, 6.358, 24.816], [2.021, 10.238, 23.339], [9.284, 7.661, 20.712], [3.776, 6.402, 22.86], [3.77, 9.126, 23.058], [10.771, 6.398, 22.863], [9.024, 6.358, 24.818], [10.882, 5.121, 19.142], [8.852, 9.308, 19.562], [7.27, 1.148, 22.854], [5.523, 8.795, 24.866], [7.273, 7.65, 24.445], [2.011, 2.405, 20.678], [10.122, 0.462, 16.075], [10.772, 7.654, 24.442], [5.295, 2.961, 21.171], [4.185, 8.261, 19.786], [7.27, 2.4, 24.438], [9.024, 4.988, 23.345], [5.522, 6.355, 24.822], [3.994, 2.854, 18.98], [4.483, 1.585, 14.067], [5.513, 5.682, 21.116], [11.0, 3.25, 15.076], [7.162, 2.95, 18.995], [6.716, 3.538, 14.234], [2.039, 5.357, 16.468], [8.284, 8.643, 15.637], [3.104, 6.841, 16.688], [7.414, 6.336, 16.54], [7.271, 5.453, 19.231], [0.963, 9.894, 15.868], [8.375, 1.742, 17.34], [6.91, 6.126, 13.938], [5.664, 8.368, 15.024], [9.903, 2.459, 19.825], [1.504, 3.103, 17.62], [2.823, 7.964, 15.412], [1.799, 7.687, 20.563], [5.866, 6.677, 15.39], [6.817, 10.458, 13.977], [9.053, 7.245, 16.465], [6.2, 1.677, 13.992], [6.614, 1.498, 15.888], [3.841, 1.346, 17.118], [7.594, 10.118, 18.128], [10.983, 4.152, 16.505], [4.906, 6.868, 17.149], [8.32, 9.516, 11.067]]}, "run_times": ["melt and quench of 2 cells with the learned potential PET-MAD, 64 runs (171 atoms): 2,325 to 6,696 s each on 4 vCPUs (AMD EPYC, Intel Xeon).", "r²SCAN relaxation, 127 runs (171 atoms): 141 to 1,203 s each on 16 vCPUs (AMD EPYC, Intel Xeon).", "HSE06 single point, 4 runs (171 atoms): 728 to 1,085 s each on 16 vCPUs (AMD EPYC, Intel Xeon)."]}